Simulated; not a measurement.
{"formula": "SrSeO4", "space_group": "P2_1/c", "property": "effective masses", "method": {"name": "r²SCAN without spin–orbit coupling or phonons, as the bare bands' conductivity masses, averaged over each edge's carriers at 300 K", "program": "The DFT code and BoltzTraP2 26.3.1"}, "notes": ["A carrier's mass is the harmonic mean over directions.", "The distance to the next band is the least at one k-point, among the states within 0.1 eV of the edge.", "Coordinates of k are in the reciprocal axes of the conventional cell.", "The remaining notes are on the crystal's structure and ground state.", "The gap in r²SCAN is typically 20 to 30% too narrow, by our tests."], "caution": "Some of these results are doubtful; see the notes after them.", "structure": {"cell": {"a": 6.87, "b": 7.355, "c": 8.665, "beta": 127.01}, "sites": [["Sr", "4e", 0.1789, 0.1568, 0.2796], ["Se", "4e", 0.3085, 0.6649, 0.1935], ["O", "4e", 0.1164, 0.6622, 0.6147], ["O", "4e", 0.1913, 0.5047, 0.2469], ["O", "4e", 0.3288, 0.6098, 0.0194], ["O", "4e", 0.4109, 0.2152, 0.1241]], "relaxed_in": "r²SCAN", "starting_structure": "a measured one from the Crystallography Open Database"}, "values": {"electron_mass_mₑ": 0.56, "electron_masses_by_direction_mₑ": {"along b": 0.54, "at 15° from the normal to the bc plane": 0.54, "at 15° from c": 0.59}, "electron_density_of_states_mass_mₑ": 0.55, "effective_density_of_conduction_states_at_300_K_per_cm3": 1e+19, "conduction_bottom_at": "Γ", "distance_to_the_next_conduction_band_eV": 1.16, "hole_mass_mₑ": 9.1, "hole_masses_by_direction_mₑ": {"at 10° from the normal to the ab plane": 7.0, "along b": 7.2, "at 10° from a": 21}, "hole_density_of_states_mass_mₑ": 12, "effective_density_of_valence_states_at_300_K_per_cm3": 1e+21, "valence_top_at": "zone-boundary point k = (0.5, 0, 0)", "distance_to_the_next_valence_band_eV": 0.0}, "ground_state": {"method": "r²SCAN", "program": "dft", "energy_above_hull_meV_per_atom": 0, "magnetic_order": "none"}, "notes_on_the_results": {"on_the_method": {"known_error": "We have no test on bands as narrow as its holes', whose masses depend strongly on the functional, and whose real carriers often hop as small polarons, while in our tests the electrons' masses of 12 semiconductors were 8% off HSE06's."}}, "run_times": {"this_property": ["r²SCAN single point with band energies, 5 runs (24 atoms, 36 k-points): from 15 s (bands at 52 k-points) to 52 s (bands at 284 k-points) on 16 vCPUs, summing to 2.8 min.", "BoltzTraP2, band interpolation and Boltzmann transport (24 atoms, 11 bands, 568 irreducible k-points): 5 s on 4 vCPUs (AMD EPYC).", "Together these used 45 vCPU-minutes."]}}